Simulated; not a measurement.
{"formula": "Zr2As2TeSe", "space_group": "Imm2", "property": "relaxed structure and formation energy", "method": {"name": "r²SCAN", "program": "dft", "known_error": "On compounds other than oxides and halides in our tests, it missed measured formation enthalpies by 0.06 eV per atom and volumes by 1.6% on average. Its competing phases and elements may have used any of our builds. Put on one zero, their energies agreed within 0.13 meV per atom in nine of ten, but about one magnetic run in fifty ended in another state."}, "notes": ["DFT took every step of the relaxation. No distortion of lower symmetry was looked for, except any that an order of spins or orbitals brings, so the crystal may be unstable against one.", "The values with spin–orbit coupling rest on a further run, with no atom moved. All the others leave it out.", "The hull is built from a list of measured and predicted phases of these elements, in the same method. Most of those were relaxed by a learned potential and then loosely by DFT, which in a few left the potential's cell as it was.", "In our tests the cohesive energies of 22 transition metals missed by 0.4 eV per atom on average, and a compound carries its elements' errors in proportion.", "A label such as Zr1 counts that element's sites, in the structure's order.", "Our list of phases has no other structure of this formula, so none was compared."], "caution": "Some of these results are doubtful; see the notes after them.", "structure": {"cell": {"a": 3.702, "b": 5.348, "c": 13.264}, "sites": [["Zr", "2a", 0, 0, 0], ["Zr", "2a", 0, 0, 0.2498], ["As", "4d", 0, 0.2394, 0.6234], ["Te", "2b", 0, 0.5, 0.3314], ["Se", "2b", 0, 0.5, 0.9101]], "relaxed_in": "r²SCAN", "before_relaxation": {"source": "a calculated one from the Open Quantum Materials Database", "space_group": "Imm2", "cell": {"a": 3.697, "b": 5.381, "c": 13.311}, "sites": [["Zr", "2a", 0, 0, 0], ["Zr", "2a", 0, 0, 0.2498], ["As", "4d", 0, 0.2405, 0.6233], ["Te", "2b", 0, 0.5, 0.3307], ["Se", "2b", 0, 0.5, 0.9117]]}}, "values": {"formation_energy_eV_per_atom": -1.109, "energy_above_hull_meV_per_atom": 38, "cohesive_energy_eV_per_atom": 4.76, "band_gap_eV": 0.0, "states_at_fermi_level_per_eV_per_atom": 0.07, "unenhanced_sommerfeld_coefficient_mJ_per_K2_per_mol_of_atoms": 0.16, "density_g_per_cm3": 6.82, "volume_Å3_per_atom": 21.88, "magnetic_order": "none", "formation_energy_with_spin_orbit_eV_per_atom": -1.11, "band_gap_with_spin_orbit_eV": 0.0, "states_at_fermi_level_with_spin_orbit_per_eV_per_atom": 0.06, "dimensions_of_bonding": 3, "is_polar": true, "nearest_neighbours_Å": {"As–As": 2.56, "Zr–Se": 2.82, "Zr–As": 2.84, "Zr–Te": 2.88}, "neighbours": {"Zr1": "4 As at 2.84 Å, 2 Te at 2.90 Å, 2 Se at 2.93 Å and 3 Zr (1 at 3.31 and 2 at 3.70 Å)", "Zr2": "2 Se at 2.82 Å, 4 As at 2.86 Å, 2 Te at 2.88 Å and 1 Zr at 3.31 Å", "As": "2 As at 2.56 and 2.79 Å and 4 Zr (2 at 2.84 and 2 at 2.86 Å)", "Te": "4 Zr (2 at 2.88 and 2 at 2.90 Å)", "Se": "4 Zr (2 at 2.82 and 2 at 2.93 Å)"}, "lowest_mixture_of_other_formulas": [{"formula": "ZrAsSe", "space_group": "Immm", "share_of_atoms": 0.5, "formation_energy_eV_per_atom": -1.278, "structure_is_from": "Alexandria"}, {"formula": "ZrAsTe", "space_group": "Immm", "share_of_atoms": 0.5, "formation_energy_eV_per_atom": -1.016, "structure_is_by_analogy": true}], "energy_above_that_mixture_meV_per_atom": 38}, "notes_on_the_results": {"notes": ["The states at the Fermi level are averaged over about 0.1 eV. Its bands overlap so little that this average may be what gives it most of them, so they and the Sommerfeld coefficient are only rough.", "Through its 4 As, 2 Te and 2 Se, each Zr shares faces with 3 Zr, edges with 6 Zr, and corners with 2 Zr.", "Started from a learned potential's guess instead, DFT relaxes the crystal into another form, which isn't clearly lower.", "The formation energy is relative to ω-Zr (lower in r²SCAN than its usual form), black As (not its usual form), trigonal Te and trigonal Se.", "No lower state came from starting with parallel spins.", "It has no gap, as the valence and conduction bands overlap, by at least 0.11 eV.", "With spin–orbit coupling it has no gap, as the valence and conduction bands overlap by at least 0.10 eV. Without it there is none, as they overlap by at least 0.11 eV. The two overlaps come from different k-points, so a change in them needn't all be the coupling's.", "Its bands, in r²SCAN, touch or overlap only slightly, and that functional can close a real gap."]}, "run_times": {"relaxation_and_ground_state": ["The learned potential PET-MAD, first guess at the structure, which DFT may not use (6 atoms): 9 s on 4 vCPUs (AMD EPYC).", "r²SCAN single point, 11 runs (6 atoms): from 10 s (72 k-points, spin-polarised) to 30 s (800 k-points) on 4 vCPUs (AMD EPYC), summing to 3.2 min.", "r²SCAN relaxation (6 atoms, 320 k-points, 6 steps): 12 s on 16 vCPUs (AMD EPYC).", "r²SCAN relaxation, 2 runs (6 atoms, 6 steps): 14 s (135 k-points) and 29 s (320 k-points) on 4 vCPUs (AMD EPYC).", "r²SCAN single point with band energies, 2 runs (6 atoms, 432 k-points): 13 s (bands at 258 k-points) and 23 s (bands at 915 k-points) on 16 vCPUs (AMD EPYC).", "r²SCAN single point with band energies (6 atoms, 432 k-points, bands at 20 k-points): 16 s on 4 vCPUs (AMD EPYC).", "r²SCAN single point with density of states (6 atoms, 243 k-points, 1,944-point k-mesh for the density of states): 16 s on 16 vCPUs (AMD EPYC).", "r²SCAN+SOC single point with density of states (6 atoms, 243 k-points, 1,944-point k-mesh for the density of states): 82 s on 16 vCPUs (AMD EPYC).", "r²SCAN+SOC single point with band energies (6 atoms, 243 k-points, bands at 11 k-points): 13 s on 16 vCPUs (AMD EPYC).", "Together these used 60 vCPU-minutes."]}}